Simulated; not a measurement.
{"formula": "BiCuNiO4", "space_group": "Imma", "property": "altermagnetism and spin splitting", "method": {"name": "r²SCAN+U (U = 3 eV on Cu and 2.4 eV on Ni)", "program": "dft", "known_error": "Its classing of a given order agreed with a second analysis for all 137 antiferromagnets in our tests, so it is as sure as the calculated order and structure."}, "notes": ["The values leave out spin–orbit coupling.", "The remaining notes are on the crystal's structure and ground state.", "r²SCAN+U can choose the wrong magnetic order, or give one to a crystal that really has none."], "caution": "The crystal's structure or ground state is in some doubt; see the notes after the results.", "structure": {"cell": {"a": 6.06, "b": 6.543, "c": 8.68}, "sites": [["Bi", "4a", 0, 0, 0], ["Cu", "4e", 0, 0.25, 0.6462], ["Ni", "4c", 0.25, 0.25, 0.25], ["O", "8h", 0, 0.0291, 0.2408], ["O", "8i", 0.2385, 0.25, 0.0077]], "relaxed_in": "r²SCAN+U (U = 3 eV on Cu and 2.4 eV on Ni)", "starting_structure": "a calculated one from the Alexandria database"}, "values": {"is_altermagnet": false, "largest_spin_moment_within_a_sphere_μB": 1.69, "best_other_order_less_best_altermagnet_meV_per_magnetic_atom": -9.8}, "ground_state": {"method": "r²SCAN+U", "program": "dft", "energy_above_hull_meV_per_atom": 137, "magnetic_order": "antiferromagnetic"}, "notes_on_the_results": {"notes": ["In the calculated order, spins are parallel out to 3.03 Å, and opposed in all of the Ni–Ni pairs at 5.43 Å and in none at 6.06 Å. The real crystal's pattern can be another.", "It isn't an altermagnet, since a translation takes one spin's atoms to the other's, which makes the two spins' bands the same at every k-point. Of the orders that were searched, the best altermagnet lies 9.8 meV per Ni higher. That compares the best order of each sort on the structure and k-points of the search's rougher runs, and so leaves out what each gains by relaxing.", "The remaining notes are on the crystal's structure and ground state.", "The crystal comes out as a metal with its U, which suits insulators: a U favours moments, and an order of charges or orbitals that would open a gap can be missed.", "Spin–orbit coupling takes the ground state's density of states at the Fermi level from 0.08 to 0.03 per eV per atom."]}}